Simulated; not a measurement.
{"series": "A free film of a compound in the phase polar orthorhombic (Pca2₁) with (001) faces, 6 layers of cations thick, with its lattice free, bare", "what_changes": "the compound", "about": "These values are gathered from the members' own records, and the series may have further members that aren't given here. A pair of members is compared in the methods that have both. The methods disagree on it if two put it in opposite orders, each by more than any stated margin, and it's otherwise too close to tell if one is within that margin. Signs are counted likewise. A percentage is null where the mean size is within the margin. Agreement between methods doesn't show that they're right.", "quantities": [{"quantity": "the film's energy over the compound's usual crystal, in meV per cation", "methods_and_checks": ["Single points, in VASP unless another code is named, on r²SCAN+rVV10 structures that the learned potential PET-MAD searched, at 0 K with static nuclei. One-shot HSE06 is HSE06's energy and levels on r²SCAN+rVV10's orbitals, without self-consistency. r²SCAN+rVV10's bare surface energies, as means over Wulff shapes, against 17 measured on oxides, nearly all by calorimetry on powders: 28% off on average (our mark is 25%), and 7 are too large in size; the changes between them are 79% off (mark 50%), and 37 of 49 go the right way. This missed our marks. The measurements disagree too: monoclinic ZrO2 has 3.45 J/m² by its heat of solution (Radha et al., 2009), and 1.93 by that of adsorbing water (Drazin and Castro, 2015). r²SCAN+rVV10's shifts of the outer atoms, against 18 from diffraction on TiO2, Al2O3, MgO and ZnO: 64% off on average (our mark is 40%), and 12 are too large in size; 16 of 18 have the right sign. This missed our marks. A search with twice the effort, from another seed, found a lower form, by over 0.02 J/m², in 0 of 40 bare films that keep their phase. The largest gain was 0.00 J/m², or 0% of their mean surface energy. The records give the forms so found, but a film with no such start may have missed as much."], "members": [{"member": "HfO2", "note": "It has left its phase, as it was cut. DFT relaxed no start in that phase.", "r²SCAN+rVV10": 498.9, "r²SCAN": 430.8, "PBEsol": 413.8, "LDA": 482.0, "one-shot HSE06": 384.6, "HSE06": 383.4}, {"member": "ZrO2", "note": "It has left its phase, as it was cut. DFT relaxed no start in that phase.", "r²SCAN+rVV10": 373.9, "r²SCAN": 311.8, "PBEsol": 291.5, "LDA": 359.9, "one-shot HSE06": 273.6, "HSE06": 273.9}, {"member": "Hf0.5Zr0.5O2", "note": "It has left its phase, as it was cut. DFT relaxed no start in that phase.", "r²SCAN+rVV10": 397.3, "r²SCAN": 333.0, "PBEsol": 311.3, "LDA": 378.9, "one-shot HSE06": 291.2, "HSE06": 290.8}], "agreement": {"margin": 3.0, "all methods": {"on_each_member's_sign": {"agree": 3, "disagree": 0}, "on_each_pair's_order": {"agree": 3, "disagree": 0}}, "r²SCAN against r²SCAN+rVV10": {"on_each_member's_sign": {"agree": 3, "disagree": 0}, "on_each_pair's_order": {"agree": 3, "disagree": 0}, "mean_difference": -64.8, "mean_absolute_difference_as_percent_of_the_mean_size": 15.3, "mean_absolute_difference_in_changes_between_members_as_percent_of_their_mean_size": 4.8}, "PBEsol against r²SCAN+rVV10": {"on_each_member's_sign": {"agree": 3, "disagree": 0}, "on_each_pair's_order": {"agree": 3, "disagree": 0}, "mean_difference": -84.5, "mean_absolute_difference_as_percent_of_the_mean_size": 20.0, "mean_absolute_difference_in_changes_between_members_as_percent_of_their_mean_size": 2.9}, "LDA against r²SCAN+rVV10": {"on_each_member's_sign": {"agree": 3, "disagree": 0}, "on_each_pair's_order": {"agree": 3, "disagree": 0}, "mean_difference": -16.4, "mean_absolute_difference_as_percent_of_the_mean_size": 3.9, "mean_absolute_difference_in_changes_between_members_as_percent_of_their_mean_size": 3.5}, "one-shot HSE06 against r²SCAN+rVV10": {"on_each_member's_sign": {"agree": 3, "disagree": 0}, "on_each_pair's_order": {"agree": 3, "disagree": 0}, "mean_difference": -107.0, "mean_absolute_difference_as_percent_of_the_mean_size": 25.2, "mean_absolute_difference_in_changes_between_members_as_percent_of_their_mean_size": 11.2}, "HSE06 against r²SCAN+rVV10": {"on_each_member's_sign": {"agree": 3, "disagree": 0}, "on_each_pair's_order": {"agree": 3, "disagree": 0}, "mean_difference": -107.0, "mean_absolute_difference_as_percent_of_the_mean_size": 25.4, "mean_absolute_difference_in_changes_between_members_as_percent_of_their_mean_size": 12.4}}}, {"quantity": "the film's gap, in eV", "methods_and_checks": ["Single points, in VASP unless another code is named, on r²SCAN+rVV10 structures that the learned potential PET-MAD searched, at 0 K with static nuclei. One-shot HSE06 is HSE06's energy and levels on r²SCAN+rVV10's orbitals, without self-consistency. The crystals' ionisation energies in HSE06, one-shot or self-consistent, against 9 from photoemission on oxides and GaN: 7% off on average (our mark is 10%), and 3 are too large in size; the changes between them are 71% off (mark 50%), and 24 of 27 go the right way. This missed our marks. A search with twice the effort, from another seed, found a lower form, by over 0.02 J/m², in 0 of 40 bare films that keep their phase. The largest gain was 0.00 J/m², or 0% of their mean surface energy. The records give the forms so found, but a film with no such start may have missed as much. One-shot gaps are wider than self-consistent ones by 10% in TiO2, 32% in CeO2, and within 5% of them in our other compounds that had both."], "members": [{"member": "HfO2", "note": "It has left its phase, as it was cut. DFT relaxed no start in that phase.", "r²SCAN+rVV10": 4.6, "one-shot HSE06": 5.85, "HSE06": 5.73}, {"member": "ZrO2", "note": "It has left its phase, as it was cut. DFT relaxed no start in that phase.", "r²SCAN+rVV10": 4.61, "one-shot HSE06": 5.86, "HSE06": 5.74}, {"member": "Hf0.5Zr0.5O2", "note": "It has left its phase, as it was cut. DFT relaxed no start in that phase.", "r²SCAN+rVV10": 4.81, "one-shot HSE06": 6.09, "HSE06": 5.97}], "agreement": {"margin": 0.05, "all methods": {"on_each_member's_sign": {"agree": 3, "disagree": 0}, "on_each_pair's_order": {"agree": 2, "disagree": 0, "too_close_to_tell": 1}}, "one-shot HSE06 against r²SCAN+rVV10": {"on_each_member's_sign": {"agree": 3, "disagree": 0}, "on_each_pair's_order": {"agree": 2, "disagree": 0, "too_close_to_tell": 1}, "mean_difference": 1.26, "mean_absolute_difference_as_percent_of_the_mean_size": 27.0, "mean_absolute_difference_in_changes_between_members_as_percent_of_their_mean_size": 14.3}, "HSE06 against r²SCAN+rVV10": {"on_each_member's_sign": {"agree": 3, "disagree": 0}, "on_each_pair's_order": {"agree": 2, "disagree": 0, "too_close_to_tell": 1}, "mean_difference": 1.14, "mean_absolute_difference_as_percent_of_the_mean_size": 24.4, "mean_absolute_difference_in_changes_between_members_as_percent_of_their_mean_size": 14.3}}}, {"quantity": "the mean strain of the free lattice, in per cent", "methods_and_checks": ["Single points, in VASP unless another code is named, on r²SCAN+rVV10 structures that the learned potential PET-MAD searched, at 0 K with static nuclei. One-shot HSE06 is HSE06's energy and levels on r²SCAN+rVV10's orbitals, without self-consistency. It hasn't been checked against measurements. A search with twice the effort, from another seed, found a lower form, by over 0.02 J/m², in 0 of 40 bare films that keep their phase. The largest gain was 0.00 J/m², or 0% of their mean surface energy. The records give the forms so found, but a film with no such start may have missed as much."], "members": [{"member": "HfO2", "note": "It has left its phase, as it was cut. DFT relaxed no start in that phase.", "r²SCAN+rVV10": -0.86}, {"member": "ZrO2", "note": "It has left its phase, as it was cut. DFT relaxed no start in that phase.", "r²SCAN+rVV10": -0.45}, {"member": "Hf0.5Zr0.5O2", "note": "It has left its phase, as it was cut. DFT relaxed no start in that phase.", "r²SCAN+rVV10": -0.35}]}, {"quantity": "the vacuum's level beside the polarisation's negative face, over that beside its positive one, in eV", "methods_and_checks": ["Single points, in VASP unless another code is named, on r²SCAN+rVV10 structures that the learned potential PET-MAD searched, at 0 K with static nuclei. One-shot HSE06 is HSE06's energy and levels on r²SCAN+rVV10's orbitals, without self-consistency. It hasn't been checked against measurements. A search with twice the effort, from another seed, found a lower form, by over 0.02 J/m², in 0 of 40 bare films that keep their phase. The largest gain was 0.00 J/m², or 0% of their mean surface energy. The records give the forms so found, but a film with no such start may have missed as much."], "members": [{"member": "HfO2", "note": "It has left its phase, as it was cut. DFT relaxed no start in that phase.", "r²SCAN+rVV10": 0.0, "r²SCAN": 0.0, "PBEsol": 0.0, "LDA": 0.0}, {"member": "ZrO2", "note": "It has left its phase, as it was cut. DFT relaxed no start in that phase.", "r²SCAN+rVV10": -0.01, "r²SCAN": -0.01, "PBEsol": -0.01, "LDA": -0.01}, {"member": "Hf0.5Zr0.5O2", "note": "It has left its phase, as it was cut. DFT relaxed no start in that phase.", "r²SCAN+rVV10": -0.01, "r²SCAN": -0.01, "PBEsol": -0.01, "LDA": -0.01}], "agreement": {"margin": 0.05, "all methods": {"on_each_member's_sign": {"agree": 0, "disagree": 0, "too_close_to_tell": 3}, "on_each_pair's_order": {"agree": 0, "disagree": 0, "too_close_to_tell": 3}}, "r²SCAN against r²SCAN+rVV10": {"on_each_member's_sign": {"agree": 0, "disagree": 0, "too_close_to_tell": 3}, "on_each_pair's_order": {"agree": 0, "disagree": 0, "too_close_to_tell": 3}, "mean_difference": 0.0, "mean_absolute_difference_as_percent_of_the_mean_size": null, "mean_absolute_difference_in_changes_between_members_as_percent_of_their_mean_size": null}, "PBEsol against r²SCAN+rVV10": {"on_each_member's_sign": {"agree": 0, "disagree": 0, "too_close_to_tell": 3}, "on_each_pair's_order": {"agree": 0, "disagree": 0, "too_close_to_tell": 3}, "mean_difference": 0.0, "mean_absolute_difference_as_percent_of_the_mean_size": null, "mean_absolute_difference_in_changes_between_members_as_percent_of_their_mean_size": null}, "LDA against r²SCAN+rVV10": {"on_each_member's_sign": {"agree": 0, "disagree": 0, "too_close_to_tell": 3}, "on_each_pair's_order": {"agree": 0, "disagree": 0, "too_close_to_tell": 3}, "mean_difference": 0.0, "mean_absolute_difference_as_percent_of_the_mean_size": null, "mean_absolute_difference_in_changes_between_members_as_percent_of_their_mean_size": null}}}]}